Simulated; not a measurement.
{"series": "Responses to fields and strains: HfO2 with 1 uncompensated anion vacancy, in a cell of 32 formula units, as a (001) film", "what_changes": "the strain", "about": "These values are gathered from the members' own records, and the series may have further members that aren't given here. A pair of members is compared in the methods that have both. The methods disagree on it if two put it in opposite orders, each by more than any stated margin, and it's otherwise too close to tell if one is within that margin. Signs are counted likewise. A percentage is null where the mean size is within the margin. Agreement between methods doesn't show that they're right.", "quantities": [{"quantity": "the polar phase's static permittivity normal to the film", "methods_and_checks": ["DFT, for one domain at 0 K, from structures that the learned potential PET-MAD proposed. Each functional has its own relaxations. Against measurements, the static permittivity of stress-free cells in r²SCAN+rVV10 had errors of −31 to +145% (8 values) in HfO2 and its alloys and −11 to +27% (6 values) in ZrO2 and its alloys."], "members": [{"member": "-2%", "r²SCAN+rVV10": 20.7, "r²SCAN": 21.1, "PBEsol": 21.4, "LDA": 20.4}, {"member": "0%", "r²SCAN+rVV10": 21.4, "r²SCAN": 22.0, "PBEsol": 22.2, "LDA": 20.9}, {"member": "2%", "r²SCAN+rVV10": 23.1, "r²SCAN": 24.3, "PBEsol": 24.2, "LDA": 22.4}], "agreement": {"margin": 0.2, "all methods": {"on_each_member's_sign": {"agree": 3, "disagree": 0}, "on_each_pair's_order": {"agree": 3, "disagree": 0}}, "r²SCAN against r²SCAN+rVV10": {"on_each_member's_sign": {"agree": 3, "disagree": 0}, "on_each_pair's_order": {"agree": 3, "disagree": 0}, "mean_difference": 0.733, "mean_absolute_difference_as_percent_of_the_mean_size": 3.4, "mean_absolute_difference_in_changes_between_members_as_percent_of_their_mean_size": 33.3}, "PBEsol against r²SCAN+rVV10": {"on_each_member's_sign": {"agree": 3, "disagree": 0}, "on_each_pair's_order": {"agree": 3, "disagree": 0}, "mean_difference": 0.867, "mean_absolute_difference_as_percent_of_the_mean_size": 4.0, "mean_absolute_difference_in_changes_between_members_as_percent_of_their_mean_size": 16.7}, "LDA against r²SCAN+rVV10": {"on_each_member's_sign": {"agree": 3, "disagree": 0}, "on_each_pair's_order": {"agree": 3, "disagree": 0}, "mean_difference": -0.5, "mean_absolute_difference_as_percent_of_the_mean_size": 2.3, "mean_absolute_difference_in_changes_between_members_as_percent_of_their_mean_size": 16.7}}}, {"quantity": "the polar phase's e33, in C/m²", "methods_and_checks": ["DFT, for one domain at 0 K, from structures that the learned potential PET-MAD proposed. Each functional has its own relaxations. Signs are for an axis along the polarisation, as counted from the fluorite structure. This quantity wasn't checked against measurements in HfO2 or ZrO2."], "members": [{"member": "-2%", "r²SCAN+rVV10": -0.96, "r²SCAN": -0.79, "PBEsol": -0.9, "LDA": -1.08}, {"member": "0%", "r²SCAN+rVV10": -1.52, "r²SCAN": -1.38, "PBEsol": -1.45, "LDA": -1.6}, {"member": "2%", "r²SCAN+rVV10": -2.13, "r²SCAN": -2.09, "PBEsol": -2.07, "LDA": -2.15}], "agreement": {"margin": 0.015, "all methods": {"on_each_member's_sign": {"agree": 3, "disagree": 0}, "on_each_pair's_order": {"agree": 3, "disagree": 0}}, "r²SCAN against r²SCAN+rVV10": {"on_each_member's_sign": {"agree": 3, "disagree": 0}, "on_each_pair's_order": {"agree": 3, "disagree": 0}, "mean_difference": 0.117, "mean_absolute_difference_as_percent_of_the_mean_size": 7.6, "mean_absolute_difference_in_changes_between_members_as_percent_of_their_mean_size": 11.1}, "PBEsol against r²SCAN+rVV10": {"on_each_member's_sign": {"agree": 3, "disagree": 0}, "on_each_pair's_order": {"agree": 3, "disagree": 0}, "mean_difference": 0.0633, "mean_absolute_difference_as_percent_of_the_mean_size": 4.1, "mean_absolute_difference_in_changes_between_members_as_percent_of_their_mean_size": 0.9}, "LDA against r²SCAN+rVV10": {"on_each_member's_sign": {"agree": 3, "disagree": 0}, "on_each_pair's_order": {"agree": 3, "disagree": 0}, "mean_difference": -0.0733, "mean_absolute_difference_as_percent_of_the_mean_size": 4.8, "mean_absolute_difference_in_changes_between_members_as_percent_of_their_mean_size": 8.5}}}, {"quantity": "the polar phase's d33 with its plane clamped, in pm/V", "methods_and_checks": ["DFT, for one domain at 0 K, from structures that the learned potential PET-MAD proposed. Each functional has its own relaxations. Signs are for an axis along the polarisation, as counted from the fluorite structure. This quantity wasn't checked against measurements in HfO2 or ZrO2."], "members": [{"member": "-2%", "r²SCAN+rVV10": -2.25, "r²SCAN": -1.84, "PBEsol": -2.19, "LDA": -2.54}, {"member": "0%", "r²SCAN+rVV10": -3.87, "r²SCAN": -3.49, "PBEsol": -3.88, "LDA": -4.16}, {"member": "2%", "r²SCAN+rVV10": -6.0, "r²SCAN": -5.86, "PBEsol": -6.12, "LDA": -6.21}], "agreement": {"margin": 0.05, "all methods": {"on_each_member's_sign": {"agree": 3, "disagree": 0}, "on_each_pair's_order": {"agree": 3, "disagree": 0}}, "r²SCAN against r²SCAN+rVV10": {"on_each_member's_sign": {"agree": 3, "disagree": 0}, "on_each_pair's_order": {"agree": 3, "disagree": 0}, "mean_difference": 0.31, "mean_absolute_difference_as_percent_of_the_mean_size": 7.7, "mean_absolute_difference_in_changes_between_members_as_percent_of_their_mean_size": 7.2}, "PBEsol against r²SCAN+rVV10": {"on_each_member's_sign": {"agree": 3, "disagree": 0}, "on_each_pair's_order": {"agree": 3, "disagree": 0}, "mean_difference": -0.0233, "mean_absolute_difference_as_percent_of_the_mean_size": 1.6, "mean_absolute_difference_in_changes_between_members_as_percent_of_their_mean_size": 4.8}, "LDA against r²SCAN+rVV10": {"on_each_member's_sign": {"agree": 3, "disagree": 0}, "on_each_pair's_order": {"agree": 3, "disagree": 0}, "mean_difference": -0.263, "mean_absolute_difference_as_percent_of_the_mean_size": 6.5, "mean_absolute_difference_in_changes_between_members_as_percent_of_their_mean_size": 2.1}}}, {"quantity": "the monoclinic phase's static permittivity normal to the film, with its long axis (when stress-free) along the film's normal and its twofold axis in the film's plane", "methods_and_checks": ["DFT, for one domain at 0 K, from structures that the learned potential PET-MAD proposed. Each functional has its own relaxations. Against measurements, the static permittivity of stress-free cells in r²SCAN+rVV10 had errors of −31 to +145% (8 values) in HfO2 and its alloys and −11 to +27% (6 values) in ZrO2 and its alloys."], "members": [{"member": "-2%", "r²SCAN+rVV10": 14.3, "r²SCAN": 14.5, "PBEsol": 14.9, "LDA": 14.2}, {"member": "0%", "r²SCAN+rVV10": 14.5, "r²SCAN": 14.8, "PBEsol": 15.2, "LDA": 14.5}], "agreement": {"margin": 0.2, "all methods": {"on_each_member's_sign": {"agree": 2, "disagree": 0}, "on_each_pair's_order": {"agree": 0, "disagree": 0, "too_close_to_tell": 1}}, "r²SCAN against r²SCAN+rVV10": {"on_each_member's_sign": {"agree": 2, "disagree": 0}, "on_each_pair's_order": {"agree": 0, "disagree": 0, "too_close_to_tell": 1}, "mean_difference": 0.25, "mean_absolute_difference_as_percent_of_the_mean_size": 1.7, "mean_absolute_difference_in_changes_between_members_as_percent_of_their_mean_size": null}, "PBEsol against r²SCAN+rVV10": {"on_each_member's_sign": {"agree": 2, "disagree": 0}, "on_each_pair's_order": {"agree": 0, "disagree": 0, "too_close_to_tell": 1}, "mean_difference": 0.65, "mean_absolute_difference_as_percent_of_the_mean_size": 4.5, "mean_absolute_difference_in_changes_between_members_as_percent_of_their_mean_size": null}, "LDA against r²SCAN+rVV10": {"on_each_member's_sign": {"agree": 2, "disagree": 0}, "on_each_pair's_order": {"agree": 0, "disagree": 0, "too_close_to_tell": 1}, "mean_difference": -0.05, "mean_absolute_difference_as_percent_of_the_mean_size": 0.3, "mean_absolute_difference_in_changes_between_members_as_percent_of_their_mean_size": null}}}]}